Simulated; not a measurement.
{"subject": "Segregation of As in place of Si to the coincidence interface of Si-terminated CoSi2(111) with Ru(0001)", "series": ["Guests in place of Si at the coincidence interface of Si-terminated CoSi2(111) with Ru(0001), in which the guest changes", "As in place of Si at the interfaces of CoSi2 (fluorite), in which the other material or the faces that meet changes"], "method": "Plane-wave PAW r²SCAN, at a cutoff of 510 eV, with no spin–orbit coupling, zero-point energy or entropy. The periodic cell has 157 sites and one guest for every 0.86 nm² of the interface, 9.9 Å from its images. Its size is fixed, and its second interface, whose atoms are held, is 15.3 Å away across the CoSi2. The learned potential PET-MAD proposed forms at the interface from 48 starts. r²SCAN relaxed 6 of those forms, mostly the likeliest to be lowest. The perfect crystal, in a cell of 96 sites, was searched likewise. Throughout, the perfect crystal included, the guest replaces one Si atom. It may prefer another sort of site, which isn't compared here. A guest beside a vacancy wasn't tried, and a large one may lie lower there. Nor was it tried on the sites of the Ru or inside that, where it may lie lower. Relaxations ran to 0.015 eV/Å, looser than the program's default, on 4 k-points with a Gaussian smearing of 0.25 eV. Each energy is a single point on 27 k-points, at a smearing of 0.15 eV, with a search for lower electronic states, extrapolated to no smearing. In those the program solves a few k-points and interpolates to the rest, which isn't its default, and the search's trials take a coarser mesh. The other cells' meshes are about as dense. The other methods are such single points on r²SCAN's lowest structures, scaled to their own volume of CoSi2: PBEsol (390 eV, lengths × 0.9993) and RPBE (390 eV, lengths × 1.0144). Neighbours are an element's atoms up to 1.25 times as far as its nearest. A segregation energy is a form's energy less that of the guest's lowest form in the perfect crystal, so a negative one means that the interface binds it. Whether the guest would dissolve or precipitate isn't tested.", "known_errors": "In our tests on 6 cases at interfaces, twice the area moved the lowest segregation energy by 0.04 eV on average (8% of the mean size, and at most 0.11 eV), and the change in the work of separation by 0.07 eV on average (8% of the mean size, and at most 0.18 eV). Harder searches on other potentials found a form over 0.05 eV lower, in the bulk or at the interface, in none of 20 random cases, and on the faces in 4 of 20. None of those tests had a compound wire or SiO2. ", "lab_check": "Too few measurements could be compared to pass or fail our segregation energies at interfaces. Against the only one, a loosely measured enthalpy at Al's interface with Al₂O₃, r²SCAN bound the guest too weakly, by 57% of the measured size.", "clean_interface": {"method": "r²SCAN", "surface_cells_of_wire_and_partner": [7, 13], "angle_between_their_shortest_lattice_vectors_deg": 5.2, "wire_strain_percent": 0, "partner_principal_strains_percent": [2.0, 2.0], "wire_thickness_A": 15.3, "partner_thickness_A": 8.5, "wire_atoms_in_a_full_layer": 21, "wire_atoms_added_at_the_interface": 0, "wires_outer_layers": [{"atoms": 21, "spacing_from_the_partners_first_layer_A": 2.6}], "pairs_across_the_interface": {"Co-Ru": {"shortest_A": 2.7, "within_3.26_A": {"pairs_per_nm2": 17.5, "mean_A": 2.77}}, "Si-Ru": {"shortest_A": 2.28, "within_3.08_A": {"pairs_per_nm2": 29.2, "mean_A": 2.61}}}, "a_layer_of_the_wire": "It has 3 planes, over which its values are means. The outermost plane is 1.89 Å from the partner's first layer.", "work_of_separation_J_m2": 3.85, "work_of_parting_one_layer_within_the_wire_J_m2": 3.13, "found_by": "learned potentials' searches over translations and the number of the wire's formula units, with the lowest forms relaxed in r²SCAN. The orientation and termination were chosen, and the interface was kept sharp."}, "in_the_perfect_crystal": [{"form": "in place of Si", "r²SCAN": {"site_without_the_guest": {"neighbours": "4 Co at a mean 2.30 Å and 6 Si at a mean 2.66 Å", "Voronoi_volume_A3": 13.5}, "guest_to_neighbours_A": {"Co": [2.3, 2.3, 2.3, 2.31], "Si": [2.71, 2.71, 2.72, 2.72, 2.72, 2.72]}, "guest_Voronoi_volume_A3": 14.0, "largest_move_of_the_host_A": 0.06, "guest_Bader_charge_e": -0.2}}], "at_the_interface": [{"form": "in place of Si, 0.9 Å from the plane", "such_places_per_nm2": 1.17, "r²SCAN": {"site_without_the_guest": {"neighbours": "3 Co at a mean 2.29 Å, 3 Ru at a mean 2.46 Å and 3 Si at a mean 2.72 Å", "Voronoi_volume_A3": 13.1}, "guest_to_neighbours_A": {"Co": [2.31, 2.31, 2.31], "Ru": [2.47, 2.47, 2.47], "Si": [2.8, 2.81, 2.81]}, "guest_Voronoi_volume_A3": 13.6, "largest_move_of_the_host_A": 0.06, "guest_Bader_charge_e": -0.13, "segregation_energy_eV": -0.24}}, {"form": "in place of Si, 1.0 Å from the plane", "such_places_per_nm2": 3.5, "r²SCAN": {"site_without_the_guest": {"neighbours": "3 Co at a mean 2.28 Å, 3 Ru at a mean 2.62 Å and 3 Si at a mean 2.63 Å", "Voronoi_volume_A3": 13.1}, "guest_to_neighbours_A": {"Co": [2.22, 2.25, 2.42], "Ru": [2.3, 2.8], "Si": [2.6, 2.71, 2.76]}, "guest_Voronoi_volume_A3": 13.7, "largest_move_of_the_host_A": 0.08, "guest_Bader_charge_e": -0.18, "segregation_energy_eV": -0.04}}, {"form": "in place of Si, 2.4 Å from the plane (the roomiest site)", "such_places_per_nm2": 3.5, "r²SCAN": {"site_without_the_guest": {"neighbours": "4 Co at a mean 2.34 Å and 6 Si at a mean 2.66 Å", "Voronoi_volume_A3": 13.6}, "guest_to_neighbours_A": {"Co": [2.31, 2.33, 2.37, 2.41], "Si": [2.63, 2.7, 2.72, 2.76, 2.81, 2.84]}, "guest_Voronoi_volume_A3": 14.4, "largest_move_of_the_host_A": 0.15, "guest_Bader_charge_e": -0.22, "segregation_energy_eV": -0.01}}, {"form": "in place of Si, 0.9 Å from the plane (the tightest site)", "such_places_per_nm2": 3.5, "r²SCAN": {"site_without_the_guest": {"neighbours": "3 Co at a mean 2.27 Å, 3 Ru at a mean 2.51 Å and 3 Si at a mean 2.64 Å", "Voronoi_volume_A3": 12.4}, "guest_to_neighbours_A": {"Co": [2.22, 2.31, 2.33], "Ru": [2.39, 2.47, 2.86, 2.91], "Si": [2.6, 2.7, 2.9]}, "guest_Voronoi_volume_A3": 13.0, "largest_move_of_the_host_A": 0.11, "guest_Bader_charge_e": -0.2, "segregation_energy_eV": 0.16}}, {"form": "in place of Si, 2.5 Å from the plane", "such_places_per_nm2": 3.5, "r²SCAN": {"site_without_the_guest": {"neighbours": "4 Co at a mean 2.32 Å and 6 Si at a mean 2.60 Å", "Voronoi_volume_A3": 13.0}, "guest_to_neighbours_A": {"Co": [2.25, 2.29, 2.29, 2.47], "Si": [2.56, 2.56, 2.57, 2.71, 2.76, 2.82]}, "guest_Voronoi_volume_A3": 13.6, "largest_move_of_the_host_A": 0.07, "guest_Bader_charge_e": -0.24, "segregation_energy_eV": 0.19}}, {"form": "in place of Si, 2.4 Å from the plane", "such_places_per_nm2": 1.17, "r²SCAN": {"site_without_the_guest": {"neighbours": "4 Co at a mean 2.30 Å, 6 Si at a mean 2.69 Å and 1 Ru at a mean 2.79 Å", "Voronoi_volume_A3": 13.0}, "guest_to_neighbours_A": {"Co": [2.27, 2.31, 2.31, 2.31], "Si": [2.66, 2.66, 2.66, 2.9, 2.9, 2.9]}, "guest_Voronoi_volume_A3": 13.9, "largest_move_of_the_host_A": 0.43, "guest_Bader_charge_e": -0.24, "segregation_energy_eV": 0.21}}], "lowest_form": {"segregation_energy_eV": {"r²SCAN": -0.24, "PBEsol": -0.23, "RPBE": -0.22}, "agreement": "The methods agree on the sign. In r²SCAN, PBEsol and RPBE the interface binds the guest. They span 0.02 eV, or 8% of the largest."}, "cohesion": {"method": "The cell is parted between its two materials by 13 Å of vacuum, with a dipole correction, and relaxed. The change in the work of separation is the guest's energy on the faces less that in its lowest form at the interface (Rice and Wang's measure), so a positive one strengthens it and a negative one embrittles it. This is ideal brittle parting, with no plasticity, and it matters only as far as the guest gathers there. r²SCAN relaxed 2 of the potential's forms on the faces. The two materials stay joined at the cell's second interface.", "lab_check": "This sort missed its lab check, of the sign of a guest's effect on adhesion. With the guest in the lowest form that counted on either face, r²SCAN (in some cases r²SCAN+rVV10) had the right sign in 12 of 13 cases where it lowers a measured adhesion, and in 6 of 11 where it raises one (3 of 11 before we found values on oxides' faces unsound, and stopped counting them). With the guest kept on the wire's face those were 9 of 13 and 9 of 11. Most of the measurements are loose, and a bare face can be far more reactive than a real one.", "with_the_guest_on_the_face_of_the_wire": {"form": "in place of Si, 0.2 Å beyond the outermost plane of the face of CoSi2", "r²SCAN": {"site_without_the_guest": {"neighbours": "3 Co at a mean 2.27 Å and 3 Si at a mean 2.60 Å"}, "guest_to_neighbours_A": {"Co": [2.33, 2.33, 2.33], "Si": [2.75, 2.75, 2.75]}, "largest_move_of_the_host_A": 0.03, "guest_Bader_charge_e": -0.15, "change_in_work_function_eV": -0.06, "segregation_energy_eV": -1.47}, "change_in_work_of_separation_eV_per_guest": {"r²SCAN": -1.24, "PBEsol": -1.14, "RPBE": -1.18}, "at_this_coverage": {"r²SCAN": {"J_m2": -0.23, "percent_of_the_clean_work": -6.0}}, "agreement": "The methods agree on the sign. In r²SCAN, PBEsol and RPBE it lowers the work of this parting, which isn't the easiest. They span 0.10 eV, or 8% of the largest."}, "with_the_guest_on_the_face_of_the_other_material": {"form": "1.7 Å beyond the outermost plane of the face of Ru, with one Si site left empty on the other face", "r²SCAN": {"site_without_the_guest": {"neighbours": "3 Co at a mean 2.27 Å and 3 Si at a mean 2.60 Å"}, "guest_to_neighbours_A": {"Ru": [2.42, 2.42, 2.42]}, "largest_move_of_the_host_A": 0.16, "guest_Bader_charge_e": -0.13, "change_in_work_function_eV": 0.11, "segregation_energy_eV": -1.49}, "change_in_work_of_separation_eV_per_guest": {"r²SCAN": -1.25, "PBEsol": -1.03, "RPBE": -1.37}, "at_this_coverage": {"r²SCAN": {"J_m2": -0.23, "percent_of_the_clean_work": -6.1}}, "agreement": "The methods agree on the sign. In r²SCAN, PBEsol and RPBE it lowers the work of separation of the interface. They span 0.34 eV, or 25% of the largest."}, "notes_on_the_results": {"doubts": ["The clean CoSi2 parts more easily within itself, so this isn't where the joint would break, and its own atoms may also gain by staying on the other face."]}}, "structure": {"about": "The lowest form at the interface, relaxed in r²SCAN, in Å, from the guest outwards. The interface is normal to z.", "cell": [[9.396, 3.255, 0.0], [-7.517, 6.51, 0.0], [5.638, -1.085, 23.791]], "atoms": "As 0.00 0.00 0.00; Co 0.04 -2.11 -0.95; Co -1.84 1.02 -0.94; Co 1.81 1.08 -0.95; Ru -1.55 0.72 1.78; Ru 1.40 0.99 1.78; Ru 0.16 -1.70 1.78; Si -1.94 -1.16 -1.65; Si -0.03 2.27 -1.65; Si 1.98 -1.10 -1.66; Si -1.76 -3.07 -0.03; Si -1.78 3.06 -0.03; Si 3.54 0.01 -0.03; Si 1.84 -3.04 -0.07; Si 1.72 3.11 -0.06; Si -3.55 -0.07 -0.07; Ru -2.66 -1.82 1.87; Ru -0.24 3.21 1.88; Ru 2.90 -1.40 1.87; Si -1.88 1.08 -3.17; Si 1.88 1.09 -3.17; Si 0.01 -2.17 -3.17; Ru 0.00 0.00 3.88; Co -3.84 -2.24 -0.53; Co 0.00 2.22 -3.88; Co -1.92 -1.11 -3.88; Co -0.02 4.44 -0.53; Co 1.93 -1.11 -3.89; Co 3.86 -2.20 -0.53; Si 0.03 -4.35 -1.49; Si -3.78 2.15 -1.49; Si 3.75 2.20 -1.49; Si 0.00 0.00 -4.62; Ru -3.10 2.99 1.92; Ru 4.14 1.19 1.92; Ru -1.03 -4.18 1.92; Ru -4.27 0.48 2.02; Ru 2.55 3.45 2.02; Ru 1.72 -3.94 2.02; Ru -2.68 -0.25 3.95; Ru 1.13 2.45 3.95; Ru 1.56 -2.20 3.95; Ru -1.59 2.26 3.93; Ru -1.16 -2.51 3.92; Ru 2.76 0.24 3.92; Si -3.79 -2.19 -2.99; Si 0.00 4.38 -2.99; Si 3.79 -2.19 -2.99; Co -5.64 1.09 -0.37; Co -3.80 2.18 -3.78; Ru 5.64 -1.08 1.29; Si 5.64 -1.08 -1.50; Si -1.87 -3.29 -4.59; Si -1.91 3.27 -4.59; Si 3.79 0.02 -4.60; Si -3.77 0.03 -4.62; Si 1.87 -3.28 -4.62; Si 1.91 3.26 -4.62; Ru 4.37 -1.96 3.96; Ru -1.39 0.66 6.05; Ru 0.12 -1.54 6.05; Ru 1.27 0.87 6.05; Ru -4.30 2.05 4.03; Ru 3.93 2.70 4.03; Ru 0.38 -4.76 4.03; Si -5.64 1.08 -2.93; Si 0.01 2.18 -6.17; Si -1.89 -1.09 -6.17; Si 1.89 -1.10 -6.17; Ru 5.52 0.45 3.96; Co -5.61 -1.05 -3.78; Ru -2.59 -1.84 6.09; Ru -0.29 3.16 6.09; Ru 2.89 -1.33 6.09; Co 5.64 -1.08 -3.77; Co 0.00 0.00 -6.90; Ru -4.13 0.41 5.97; Ru 1.71 -3.78 5.97; Ru 2.43 3.37 5.97; Ru 4.08 1.11 6.06; Si -3.76 2.17 -6.12; Co -1.89 -3.26 -6.88; Co -1.88 3.27 -6.88; Co 3.77 0.00 -6.88; Co -3.77 0.00 -6.92; Si -1.88 1.10 -7.63; Si 0.00 -2.18 -7.63; Si 1.89 1.09 -7.63; Ru 7.03 -1.75 3.96; Ru 4.51 -3.53 6.06; Si 5.64 -1.09 -6.10; Si -5.63 -1.08 -6.11; Ru 5.64 -1.08 6.13; Ru -2.73 -0.16 8.09; Ru 1.23 2.44 8.09; Ru 1.51 -2.28 8.09; Ru -1.64 2.21 8.13; Ru -1.10 -2.53 8.13; Ru 2.74 0.31 8.13; Co -7.50 2.13 -3.78; Ru 0.00 0.00 8.71; Si -3.76 -2.17 -7.69; Si 3.76 -2.17 -7.69; Si 0.00 4.35 -7.69; Si 0.00 0.00 -9.18; Ru -4.43 1.97 7.98; Ru 0.51 -4.82 7.98; Ru 3.92 2.85 7.98; Co -5.63 3.24 -6.92; Ru 4.28 -2.05 8.24; Si -5.63 1.09 -7.71; Ru 5.49 0.57 8.24; Si -1.86 3.28 -9.18; Si -1.91 -3.26 -9.18; Si 3.77 -0.03 -9.18; Si -7.51 2.17 -6.11; Si -3.79 -0.02 -9.21; Co -1.92 1.11 -9.92; Co 1.92 1.11 -9.92; Co 0.00 -2.22 -9.92; Co -7.51 0.01 -6.92; Si -1.99 -1.27 10.04; Si -0.10 2.36 10.04; Si 2.10 -1.09 10.04; Ru 8.32 -0.84 6.06; Co -1.85 0.98 10.53; Co 0.08 -2.10 10.53; Co 1.78 1.11 10.53; Si -1.88 -1.09 -10.63; Si 1.88 -1.08 -10.63; Si 0.00 2.17 -10.63; Si 3.80 1.95 10.06; Co -3.79 -2.20 -10.02; Ru 7.15 -1.79 8.24; Si -5.60 3.24 -9.21; Si 0.00 0.00 11.50; Co -3.71 4.33 -10.02; Co -5.64 1.08 -10.03; Si 5.64 -1.09 10.05; Si 3.93 -4.19 10.06; Si -3.78 2.18 -10.82; Co 3.82 -2.17 10.93; Co -5.64 1.08 10.37; Si -7.52 0.04 -9.21; Si -3.78 0.02 11.49; Si 1.91 3.27 11.49; Si 1.88 -3.29 11.49; Si 3.71 -0.01 11.63; Si -5.61 -1.07 -10.82; Si 5.64 -1.08 -10.87; Co 5.61 1.03 10.93; Si -7.51 2.15 -10.82; Si 5.67 -3.30 11.63; Co 7.49 -2.12 10.93; Si 9.19 -1.01 10.06; Co -9.41 1.13 -10.02; Si 7.54 0.05 11.63"}, "run_times": ["relaxations with the learned potential PET-MAD, which propose the guest's sites, 3 runs (96 to 157 atoms): 84 to 287 s each on 16 vCPUs (AMD EPYC).", "r²SCAN relaxation, 10 runs (96 to 157 atoms): 70 to 2,261 s each on 8 vCPUs (AMD EPYC, Intel Xeon).", "r²SCAN single point, with a search for lower electronic states, in the DFT code, 2 runs (96 atoms): 477 to 1,445 s each on 8 vCPUs (AMD EPYC, Intel Xeon).", "PBEsol stresses of the perfect crystal, for its lattice, in the DFT code (3 atoms): 6 s on 16 vCPUs (AMD EPYC).", "PBEsol single point, with a search for lower electronic states, in the DFT code, 2 runs (96 atoms): 176 to 616 s each on 8 vCPUs (AMD EPYC, Intel Xeon).", "RPBE stresses of the perfect crystal, for its lattice, in the DFT code (3 atoms): 6 s on 16 vCPUs (AMD EPYC).", "RPBE single point, with a search for lower electronic states, in the DFT code, 2 runs (96 atoms): 163 to 253 s each on 8 vCPUs (AMD EPYC).", "r²SCAN single point, with a search for lower electronic states, in the DFT code, 8 runs (157 atoms): 854 to 3,547 s each on 16 vCPUs (AMD EPYC, Intel Xeon).", "PBEsol single point, with a search for lower electronic states, in the DFT code, 3 runs (157 atoms): 28 to 37 s each on one H100.", "PBEsol single point, with a search for lower electronic states, in the DFT code (157 atoms): 26 s on one H200.", "RPBE single point, with a search for lower electronic states, in the DFT code, 3 runs (157 atoms): 33 to 45 s each on one H100.", "RPBE single point, with a search for lower electronic states, in the DFT code (157 atoms): 28 s on one H200.", "r²SCAN relaxation (157 atoms): 15 s on one H200.", "r²SCAN relaxation, 3 runs (157 atoms): 21 to 26 s each on one H100.", "r²SCAN single point, with a search for lower electronic states, in the DFT code, 2 runs (157 atoms): 84 to 102 s each on one H100.", "PBEsol single point, with a search for lower electronic states, in the DFT code (157 atoms): 888 s on 16 vCPUs (Intel Xeon).", "RPBE single point, with a search for lower electronic states, in the DFT code (157 atoms): 1,054 s on 16 vCPUs (Intel Xeon)."]}